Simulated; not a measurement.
{"material": "amorphous SiO₂/largely crystalline HfO₂ with an oxide layer of 50% Pr and 50% Zr", "family": "dipole layers between amorphous silica and largely crystalline hafnia", "design": {"dopant": "Zr", "codopant": "Pr", "share": 50}, "added_cations_1e14_per_cm2": {"Pr": 3.63, "Zr": 3.63}, "method": "Learned potentials made this structure. NEP89 quenched the two films, and PET-MAD relaxed them, and then, with every mass set to 25 u, melted the middle of the stack at 5000 K, held it at 3200 K for 4.5 ps, cooled it to 1400 K in 9 ps and then to 100 K, and relaxed it. r²SCAN in our DFT code at 500 eV (PAW, Γ point, dipole correction) then relaxed it for up to 12 steps, towards 0.12 eV/Å. Atoms tagged 0 stayed where the potentials put them, and those tagged 2 moved as one body. The undoped stacks' and crystalline oxides' values were calculated beforehand in our DFT code, with the same PAW files. A threshold shift is the vacuum step of a blank, which is the same stack with a layer of HfO₂, less this stack's. The learned potential is poor for open 4f shells, so it melted La in place of Pr, and only the DFT relaxation tells the two apart. There Pr is trivalent, with its 4f electrons held in the core, so their levels are left out of the gap.", "check_against_measurements": "This method missed its check: for six elements, differences between mean shifts were 0.32 V off, where 0.25 was allowed and predicting no change gives 0.44. That supports a large change's direction, and not its size. The other quantities are unchecked. No measured shift was compared for Pr. No measured shift was compared for Zr.", "limits": "There is no silicon channel, gate metal or fixed charge, and the layer was put at the interface by hand. The potentials have no explicit long-range electrostatics. PET-MAD's energies favour large dipoles more than r²SCAN's do, so it probably exaggerates differences between layers. The slab's free faces can set its gap. The melt's height is fixed by an assumed volume for each oxide, which the added thickness mostly repeats.", "note": "This is one small glass. Its step scatters from glass to glass by 0.6 to 1.2 V, depending on the layer, so only the mean of many is a prediction. A state's shares are as our DFT code divides it among the atoms, and another division would give other shares.", "caution": "Some of these results are doubtful; see the notes after them.", "zero_of_the_shifts": "The blank only adds HfO₂ to HfO₂, which should shift nothing, yet its vacuum step lies 0.26 ± 0.05 V from that of the stack with no layer, for an unknown cause. So the zero of these shifts is unsure by about that much, and those from the blank were mostly more negative than the measured ones.", "threshold_shift_of_all_cells_V": {"mean": -0.477, "standard_error": 0.066, "cells": 127, "mean_from_the_stack_with_no_layer": -0.214}, "r2SCAN": {"vacuum_step_hafnia_less_silica_eV": -1.01, "slab_gap_eV": 4.352, "highest_filled_state_shares": {"O": 0.96, "Si": 0.03, "Hf": 0.0, "Pr": 0.0, "Zr": 0.01}, "lowest_empty_state_shares": {"O": 0.41, "Si": 0.0, "Hf": 0.45, "Pr": 0.02, "Zr": 0.12}, "threshold_shift_V": -0.341, "largest_force_left_eV_per_angstrom": 0.095, "dopants": {"Pr": {"effective_coordination_number": 5.25, "oxygen_bond_angstrom": 2.392, "share_of_its_oxygens_on_Si": 0.43, "share_of_its_oxygens_on_Hf": 0.52}, "Zr": {"effective_coordination_number": 5.14, "oxygen_bond_angstrom": 2.073, "share_of_its_oxygens_on_Si": 0.26, "share_of_its_oxygens_on_Hf": 0.58}}, "Si_O_Si_bridges": 44, "oxygens_on_one_Si": 9, "O_O_bonds": 0}, "structure_from_the_learned_potentials": {"cell_angstrom": [10.5, 10.5, 29.0], "elements": "O O O O Si O O Si O Si O Si O O O O O Si Si O O Si Si Si O Si O O O Si O O O Si Si O O O Si O Si O O Si O Si O O Si O O O O O Si O O O O O O Si O Si Si O O O Si O O Si O O Hf O O O O O Hf O Hf Hf O O O Hf Hf O Hf Hf O O Hf Hf O O O O O O O O O Hf O O Hf Hf O O O O O O O Hf O O O Hf Hf Hf O Hf Hf O O O Hf O O O Hf O O O Hf O Hf O Hf O Pr O O Pr O Pr O Zr O Zr O O O O O Pr Zr O O O Zr O", "tags": "1110101011001110101010100111111101010000011100000000000110011100111100011122121222121121222221111111221212212122121121211121112222122112211121221111111111111111111111", "positions_angstrom": [[0.595, 4.409, 10.011], [7.644, 8.117, 9.741], [3.259, 2.544, 13.794], [5.884, 2.443, 5.483], [3.318, 3.499, 15.114], [0.564, 1.267, 5.398], [9.658, 0.444, 11.643], [8.22, 1.629, 8.283], [8.943, 5.954, 9.166], [2.267, 4.251, 10.248], [4.979, 0.571, 7.249], [3.121, 4.092, 7.666], [5.443, 0.705, 9.91], [0.81, 9.464, 9.822], [1.792, 6.96, 14.169], [8.508, 2.124, 5.244], [0.858, 9.351, 12.286], [9.2, 8.319, 5.861], [1.455, 8.271, 9.008], [8.0, 7.351, 5.255], [8.895, 2.856, 12.284], [5.835, 0.018, 8.502], [6.551, 7.793, 10.921], [1.862, 1.843, 8.761], [3.276, 1.653, 5.615], [4.456, 7.781, 9.016], [8.386, 1.982, 9.826], [3.066, 5.022, 8.998], [9.798, 6.064, 11.711], [8.572, 6.365, 12.841], [0.083, 9.29, 15.548], [0.792, 6.945, 9.72], [7.012, 6.582, 7.532], [10.218, 5.758, 10.136], [3.934, 6.487, 6.153], [3.002, 8.209, 9.624], [9.583, 1.3, 7.48], [5.411, 6.386, 5.459], [4.66, 1.943, 6.433], [0.157, 7.94, 5.211], [6.974, 6.236, 5.93], [1.74, 1.064, 12.145], [2.768, 2.685, 9.957], [3.041, 1.076, 13.121], [1.915, 0.639, 7.669], [9.534, 1.0, 5.877], [1.792, 3.168, 7.798], [2.84, 7.321, 5.294], [8.152, 7.243, 8.492], [7.395, 0.229, 8.095], [2.162, 9.77, 5.408], [4.149, 7.168, 7.595], [7.429, 4.682, 5.612], [3.195, 5.057, 6.378], [1.643, 8.293, 5.791], [9.12, 7.597, 13.753], [5.262, 7.034, 10.224], [9.048, 9.944, 5.61], [7.467, 2.858, 7.525], [5.979, 9.164, 11.562], [2.562, 5.067, 11.581], [8.51, 1.602, 11.399], [4.41, 3.12, 7.522], [1.981, 0.748, 6.024], [5.711, 0.278, 11.465], [0.76, 1.318, 9.828], [5.433, 8.991, 8.626], [4.41, 0.642, 12.341], [7.337, 3.072, 5.917], [9.196, 7.953, 7.464], [1.437, 8.235, 7.388], [0.72, 0.137, 11.053], [7.237, 6.834, 12.008], [0.565, 8.71, 20.151], [2.318, 0.593, 23.361], [0.565, 6.992, 23.785], [2.455, 6.058, 18.018], [2.321, 9.84, 21.776], [7.517, 8.708, 19.98], [5.818, 9.847, 21.773], [9.317, 0.594, 23.359], [5.818, 7.32, 21.974], [9.285, 9.98, 19.525], [5.818, 0.597, 23.357], [5.677, 6.19, 17.928], [2.75, 10.449, 14.311], [5.818, 2.07, 21.967], [7.619, 2.204, 18.402], [7.569, 8.434, 22.257], [7.568, 4.552, 23.73], [5.818, 5.847, 23.362], [0.569, 3.18, 22.259], [4.069, 4.551, 23.733], [2.397, 3.196, 18.247], [7.352, 7.533, 18.112], [7.355, 0.296, 15.968], [7.472, 2.47, 16.129], [7.738, 5.936, 19.46], [4.082, 4.982, 14.995], [0.591, 3.473, 20.193], [0.568, 4.55, 23.73], [9.318, 7.315, 21.964], [0.575, 0.565, 19.237], [7.571, 6.994, 23.784], [2.32, 8.69, 18.248], [7.569, 3.184, 22.256], [2.318, 7.313, 21.971], [9.396, 8.286, 18.2], [4.067, 8.432, 22.261], [9.372, 4.595, 19.698], [7.568, 9.802, 23.732], [0.566, 9.799, 23.727], [7.574, 3.447, 20.136], [2.318, 2.063, 21.969], [5.452, 10.363, 15.465], [4.049, 0.761, 19.771], [4.066, 6.992, 23.789], [4.202, 2.213, 18.231], [9.319, 2.066, 21.969], [9.289, 3.408, 18.074], [4.164, 3.446, 20.051], [2.324, 4.624, 19.639], [4.067, 3.183, 22.258], [5.861, 4.897, 19.681], [5.65, 8.77, 18.145], [2.336, 10.13, 19.664], [2.318, 5.843, 23.362], [5.817, 4.598, 21.775], [4.067, 1.743, 23.785], [4.069, 9.801, 23.734], [9.32, 7.718, 15.723], [7.567, 1.744, 23.782], [9.316, 9.843, 21.774], [4.065, 8.726, 20.145], [5.846, 10.144, 19.662], [9.319, 4.592, 21.773], [0.568, 1.741, 23.788], [0.457, 5.89, 19.623], [0.731, 7.432, 18.448], [2.951, 0.605, 17.428], [9.318, 5.846, 23.356], [5.946, 3.569, 18.142], [0.569, 8.429, 22.256], [2.32, 4.592, 21.778], [9.174, 3.075, 14.415], [5.96, 0.962, 17.999], [1.848, 4.042, 15.606], [6.291, 4.724, 16.019], [8.792, 0.611, 17.657], [2.022, 7.26, 12.066], [7.658, 0.75, 19.913], [4.05, 7.418, 18.497], [8.549, 0.473, 14.406], [2.357, 6.129, 15.778], [4.254, 2.777, 16.227], [4.091, 5.954, 19.937], [8.194, 5.165, 13.853], [7.059, 1.032, 11.912], [7.729, 8.845, 16.366], [0.672, 1.926, 17.287], [0.024, 10.395, 13.964], [3.681, 7.76, 16.26], [0.43, 1.614, 14.913], [0.408, 6.699, 16.551], [3.693, 9.819, 15.985], [8.02, 6.296, 16.601]]}, "structure_after_r2SCAN": {"cell_angstrom": [10.5, 10.5, 29.0], "elements": "O O O O Si O O Si O Si O Si O O O O O Si Si O O Si Si Si O Si O O O Si O O O Si Si O O O Si O Si O O Si O Si O O Si O O O O O Si O O O O O O Si O Si Si O O O Si O O Si O O Hf O O O O O Hf O Hf Hf O O O Hf Hf O Hf Hf O O Hf Hf O O O O O O O O O Hf O O Hf Hf O O O O O O O Hf O O O Hf Hf Hf O Hf Hf O O O Hf O O O Hf O O O Hf O Hf O Hf O Pr O O Pr O Pr O Zr O Zr O O O O O Pr Zr O O O Zr O", "tags": "1110101011001110101010100111111101010000011100000000000110011100111100011122121222121121222221111111221212212122121121211121112222122112211121221111111111111111111111", "positions_angstrom": [[0.617, 4.372, 9.933], [7.646, 8.134, 9.72], [3.536, 2.695, 13.606], [5.884, 2.443, 5.483], [3.745, 3.668, 14.89], [0.564, 1.267, 5.398], [9.728, 0.421, 11.617], [8.22, 1.629, 8.283], [8.937, 5.936, 9.13], [2.276, 4.213, 10.236], [4.979, 0.571, 7.249], [3.121, 4.092, 7.666], [5.518, 0.753, 9.892], [0.72, 9.468, 9.717], [2.201, 7.19, 14.056], [8.508, 2.124, 5.244], [1.077, 9.407, 12.154], [9.2, 8.319, 5.861], [1.418, 8.261, 8.988], [8.0, 7.351, 5.255], [9.052, 2.901, 12.172], [5.835, 0.018, 8.502], [6.572, 7.822, 10.916], [1.862, 1.843, 8.761], [3.276, 1.653, 5.615], [4.438, 7.782, 9.023], [8.426, 1.964, 9.816], [3.084, 5.005, 9.008], [9.814, 5.96, 11.641], [8.647, 6.357, 12.77], [0.515, 9.405, 15.324], [0.778, 6.92, 9.684], [7.012, 6.582, 7.532], [10.224, 5.703, 10.07], [3.934, 6.487, 6.153], [2.97, 8.198, 9.629], [9.583, 1.3, 7.48], [5.411, 6.386, 5.459], [4.66, 1.943, 6.433], [0.157, 7.94, 5.211], [6.974, 6.236, 5.93], [1.776, 1.17, 12.182], [2.797, 2.654, 9.935], [3.175, 1.219, 13.032], [1.915, 0.639, 7.669], [9.534, 1.0, 5.877], [1.792, 3.168, 7.798], [2.84, 7.321, 5.294], [8.152, 7.243, 8.492], [7.395, 0.229, 8.095], [2.162, 9.77, 5.408], [4.149, 7.168, 7.595], [7.429, 4.682, 5.612], [3.195, 5.057, 6.378], [1.643, 8.293, 5.791], [9.392, 7.523, 13.608], [5.257, 7.064, 10.247], [9.048, 9.944, 5.61], [7.467, 2.858, 7.525], [6.041, 9.206, 11.549], [2.534, 5.001, 11.583], [8.602, 1.609, 11.39], [4.41, 3.12, 7.522], [1.981, 0.748, 6.024], [5.81, 0.324, 11.434], [0.781, 1.323, 9.83], [5.393, 9.007, 8.649], [4.476, 0.69, 12.23], [7.337, 3.072, 5.917], [9.196, 7.953, 7.464], [1.437, 8.235, 7.388], [0.751, 0.113, 10.984], [7.299, 6.895, 12.005], [1.159, 8.932, 19.847], [2.877, 0.826, 23.066], [1.125, 7.224, 23.49], [2.966, 6.286, 17.788], [2.881, 10.072, 21.482], [8.058, 8.928, 19.7], [6.378, 10.08, 21.478], [9.876, 0.827, 23.064], [6.378, 7.553, 21.679], [9.812, 10.217, 19.218], [6.377, 0.83, 23.062], [6.188, 6.377, 17.669], [2.941, 10.629, 14.256], [6.377, 2.303, 21.672], [8.159, 2.427, 18.121], [8.129, 8.666, 21.962], [8.128, 4.784, 23.435], [6.377, 6.079, 23.067], [1.129, 3.412, 21.964], [4.629, 4.783, 23.439], [2.987, 3.46, 17.99], [7.86, 7.72, 17.868], [7.686, 0.431, 15.808], [7.877, 2.67, 15.917], [8.262, 6.148, 19.216], [4.502, 5.14, 14.697], [1.13, 3.693, 19.879], [1.128, 4.782, 23.435], [9.878, 7.548, 21.669], [1.097, 0.789, 18.994], [8.131, 7.226, 23.489], [2.864, 8.942, 17.865], [8.128, 3.416, 21.961], [2.878, 7.545, 21.676], [9.915, 8.483, 17.932], [4.626, 8.664, 21.966], [9.907, 4.83, 19.41], [8.128, 10.034, 23.437], [1.126, 10.032, 23.433], [8.137, 3.662, 19.845], [2.878, 2.295, 21.674], [5.776, 10.491, 15.279], [4.622, 0.985, 19.51], [4.625, 7.225, 23.494], [4.735, 2.426, 17.977], [9.879, 2.298, 21.674], [9.82, 3.638, 17.769], [4.717, 3.667, 19.789], [2.861, 4.866, 19.375], [4.627, 3.416, 21.964], [6.389, 5.101, 19.404], [6.17, 8.967, 17.894], [2.884, 10.359, 19.344], [2.877, 6.076, 23.067], [6.377, 4.831, 21.48], [4.627, 1.975, 23.49], [4.629, 10.033, 23.439], [9.791, 7.834, 15.519], [8.126, 1.977, 23.488], [9.875, 10.076, 21.479], [4.563, 8.943, 19.848], [6.39, 10.354, 19.388], [9.878, 4.825, 21.478], [1.127, 1.973, 23.493], [0.979, 6.126, 19.364], [1.258, 7.662, 18.183], [3.419, 0.844, 17.255], [9.877, 6.078, 23.061], [6.46, 3.748, 17.894], [1.128, 8.661, 21.961], [2.88, 4.824, 21.483], [9.496, 3.16, 14.289], [6.514, 1.135, 17.692], [2.308, 4.212, 15.462], [6.694, 4.894, 15.746], [9.307, 0.81, 17.408], [2.047, 7.234, 11.932], [8.179, 0.974, 19.647], [4.584, 7.616, 18.224], [8.932, 0.698, 14.282], [2.841, 6.289, 15.585], [4.756, 2.968, 15.951], [4.63, 6.177, 19.681], [8.212, 5.182, 13.792], [7.15, 1.057, 11.921], [8.196, 9.017, 16.128], [1.2, 2.23, 17.122], [0.404, 10.626, 13.858], [4.214, 7.875, 16.013], [0.806, 1.831, 14.852], [0.887, 6.831, 16.351], [4.023, 9.935, 15.823], [8.523, 6.454, 16.395]]}, "notes_on_the_results": {"known_limit": "Where our DFT code holds a lanthanide's 4f shell in the core, it uses pslibrary's PAW files with an added f projector. That projector was set by agreement with VASP, so a repeat in VASP isn't wholly independent. "}, "run_times": ["melt and quench of 2 cells with the learned potential PET-MAD, 64 runs (166 atoms): 2,256 to 5,454 s each on 4 vCPUs (AMD EPYC, Intel Xeon).", "r²SCAN relaxation in our DFT code, 128 runs (166 atoms): 138 to 1,035 s each on 16 vCPUs (AMD EPYC, Intel Xeon).", "HSE06 single point in our DFT code, 4 runs (166 atoms): 427 to 1,024 s each on 16 vCPUs (AMD EPYC, Intel Xeon)."]}